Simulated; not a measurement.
{"formula": "(NH4)2CrF5·6H2O", "space_group": "P-3c1", "property": "orbital make-up of the electronic states", "method": {"name": "r²SCAN+U+rVV10 (U = 1 eV on Cr), with Löwdin's projections of the states", "program": "our DFT code", "known_error": "In our tests on eleven compounds of Cr to Ni, VASP's U, which acts on other orbitals than our DFT code's, gave the d states 1 to 9 points more of the valence edge, in one made the lowest empty state another band's, and moved the d states' centre up by up to 0.4 eV and the anion's p down by up to 0.6 in the five where those were compared, while another choice of orbitals often changes a share by 10 to 60% of itself."}, "notes": ["Our DFT code projects the states on free atoms' orbitals, made orthogonal by Löwdin's method, and our own script averages over energy, so counts and shares are approximate.", "A shell's centre is the mean energy of the middle 80% of its filled states, over all its element's atoms, and its marks are the means around their 10% and 90% points. Its count includes its share of the bonds, so a formally empty shell has one too.", "What a shell has below the lowest energy that is counted, as in the 2s bands of N, O and F, is left out, so its count can be short.", "Energies are from the valence-band top, and states are counted down to −12 eV. A shell may have gaps between its marks, so its centre is a mean and needn't be a level. Weight in a distant band can pull a mark far out, and the centre too.", "The U lowers the filled states of the shell that it acts on and raises the empty ones, so these figures depend on its size.", "The shares of the highest filled and the lowest empty state are means over any states that are degenerate with them. Those within 0.3 eV can differ, since a flatter band nearby can outweigh that state.", "The rest of the states lies in shells that aren't named, such as most elements' outer s, or in no orbital, as between the atoms. Most metals' empty p shells aren't projected on, so their neighbours' counts and shares take in part of that weight.", "The remaining notes are on the crystal's structure and ground state.", "In our tests on oxides, the gap in r²SCAN with a U missed measured ones by 0.5 eV on average, and was about as often too wide as too narrow.", "r²SCAN+U+rVV10 can choose the wrong magnetic order, or give one to a crystal that really has none."], "caution": "The crystal's structure or ground state is in some doubt; see the notes after the results.", "values": {"filled_shells": {"N 2p": {"electrons_per_atom": 4.3, "centre_eV": -6.27, "lower_mark_eV": -6.7, "upper_mark_eV": -2.9}, "H 1s": {"electrons_per_atom": 0.4, "centre_eV": -6.74, "lower_mark_eV": -7.7, "upper_mark_eV": -5.1}, "Cr 3d": {"electrons_per_atom": 4.0, "centre_eV": -1.79, "lower_mark_eV": -5.5, "upper_mark_eV": 0.0}, "O 2p": {"electrons_per_atom": 5.0, "centre_eV": -4.12, "lower_mark_eV": -7.5, "upper_mark_eV": -1.5}, "F 2p": {"electrons_per_atom": 5.7, "centre_eV": -2.29, "lower_mark_eV": -4.9, "upper_mark_eV": -1.7}}, "shares_within_0.3_eV_of_the_valence_band_top_percent": {"Cr 3d": 63, "O 2p": 29, "F 2p": 4, "H 1s": 1, "the rest": 3}, "shares_within_0.3_eV_of_the_conduction_band_bottom_percent": {"Cr 3d": 69, "O 2p": 21, "F 2p": 1, "H 1s": 1, "the rest": 9}, "shares_of_the_highest_filled_state_percent": {"Cr 3d": 60, "O 2p": 30, "F 2p": 6, "H 1s": 1, "the rest": 3}, "shares_of_the_lowest_empty_state_percent": {"Cr 3d": 69, "O 2p": 19, "H 1s": 1, "F 2p": 1, "the rest": 10}, "other_spins_edge_below_the_valence_band_top_eV": 1.34, "other_spins_edge_above_the_conduction_band_bottom_eV": 0.4, "top_and_bottom_have_opposite_spins": false}, "structure": {"cell": {"a": 6.799, "c": 13.342}, "sites": [["N", "4d", "1/3", "2/3", 0.1744], ["H", "4d", "1/3", "2/3", 0.0971], ["H", "12g", 0.115, 0.2564, 0.3452], ["H", "12g", 0.176, 0.4189, 0.9389], ["H", "12g", 0.2059, 0.5109, 0.2003], ["Cr", "2b", 0, 0, 0], ["O", "12g", 0.0744, 0.2631, 0.9116], ["F", "4d", "1/3", "2/3", 0.4701], ["F", "6f", 0.2683, 0, 0.25]], "relaxed_in": "r²SCAN+U+rVV10 (U = 1 eV on Cr)", "starting_structure": "a measured one from the Crystallography Open Database"}, "ground_state": {"method": "r²SCAN+U+rVV10", "program": "our DFT code", "energy_above_hull_meV_per_atom": 4, "magnetic_order": "ferromagnetic", "kind_of_order_is_decided_in_this_method": false}, "notes_on_the_results": {"notes": ["The remaining notes are on the crystal's structure and ground state.", "Its volume ends 5% smaller than in the measured structure from which it began. The calculation leaves out thermal and zero-point expansion.", "The crystal's relaxation began in space group C2/c with 68 atoms in the primitive cell, and ended within 0.03 Å of the higher symmetry of space group P-3c1.", "The magnetic order is undecided, since the lowest states are too close to rank with confidence."]}, "run_times": {"this_property": ["Our DFT code, r²SCAN+U+rVV10 single point with density of states (68 atoms, 75 k-points, 500-point k-mesh for the density of states, spin-polarised): 3.5 min on 16 vCPUs (AMD EPYC)."]}}